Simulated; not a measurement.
{"formula": "Rb2KNpS4", "space_group": "P2/m", "property": "magnetic ground state among collinear orders", "method": {"name": "r²SCAN+rVV10", "program": "dft", "known_error": "On compounds of Ce, Yb and the actinides in our tests, it told rightly whether a magnet has a net moment or is an antiferromagnet in 29 of 41, and gave moments to 30 of 43 that have no magnetic order."}, "notes": ["The moments are spins alone, and a site's is that within a sphere whose radius is about 0.4 of its atom's shortest bond.", "A label such as S1 counts that element's sites, in the structure's order.", "The values with spin–orbit coupling rest on a further run, with no atom moved and the spins started along c. All the others leave it out. A small change in an actinide's spin doesn't show that the coupling matters little.", "A partly filled 5f shell has several states in r²SCAN, and a calculation can end in one that is up to 0.1 eV per atom above the lowest, with another gap and another ranking of the magnetic orders.", "The moments on neptunium are the spins alone, without the orbital moment, which opposes the spin and is usually as large or larger. The real moments on neptunium, and their order, may be quite different, or they may vanish.", "r²SCAN puts the filled 5f levels of neptunium too high and the empty ones too low, so the real gap may be much wider than r²SCAN's.", "With spin–orbit coupling a gap in r²SCAN+rVV10 is usually too narrow, so it needn't be nearer the real one than the gap without."], "caution": "Some of these results are doubtful; see the notes after them.", "values": {"magnetic_order": "antiferromagnetic", "kind_of_order_is_decided_in_this_method": true, "net_moment_μB_per_formula_unit": 0.0, "site_moments_μB": {"Np": [2.38, -2.38], "S1": [0.16, -0.16], "S2": [0.08, -0.08]}, "with_spin_orbit": {"sizes_of_spin_moments_μB": {"Np": 2.2, "S": 0.1}}, "without_it_on_the_same_k_points": {"sizes_of_spin_moments_μB": {"Np": 2.38, "S": 0.12}}}, "structure": {"cell": {"a": 7.573, "b": 4.174, "c": 7.884, "beta": 108.25}, "sites": [["Rb", "1a", 0, 0, 0], ["Rb", "1e", 0.5, 0.5, 0], ["K", "1f", 0, 0.5, 0.5], ["Np", "1g", 0.5, 0, 0.5], ["S", "2m", 0.2937, 0, 0.6941], ["S", "2n", 0.2996, 0.5, 0.305]], "relaxed_in": "r²SCAN+rVV10", "starting_structure": "a calculated one from the Alexandria database"}, "ground_state": {"method": "r²SCAN+rVV10", "program": "dft", "energy_above_hull_meV_per_atom": 61}, "notes_on_the_results": {"notes": ["By their coarse meshes of k-points, the list's energies can be several meV off.", "Spins are parallel out to 4.17 Å, and opposed in all of the Np–Np pairs at 7.57 Å and in all at 7.88 Å. The spins form alternating (1 0 −1) layers, 6.3 Å apart.", "This is the lowest state found from 13 collinear starts. The list's distances and energies, per Np, are from rougher runs with fewer k-points, on the structure relaxed from parallel spins. With the full k-points, and relaxed only where that promised a gain, this state lies 1.1 meV per Np below parallel spins. Relaxing this order promised next to no gain, so its structure is the one to which the parallel start relaxed. The list leaves out further states, from −0.4 up."]}}